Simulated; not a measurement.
{"material": "amorphous SiO₂/largely crystalline HfO₂ with an oxide layer of 50% Tc and 50% Yb", "family": "dipole layers between amorphous silica and largely crystalline hafnia", "design": {"dopant": "Tc", "codopant": "Yb", "share": 50}, "added_cations_1e14_per_cm2": {"Tc": 3.63, "Yb": 3.63}, "method": "Learned potentials made this structure. NEP89 quenched the two films, and PET-MAD relaxed them, and then, with every mass set to 25 u, melted the middle of the stack at 5000 K, held it at 3200 K for 4.5 ps, cooled it to 1400 K in 9 ps and then to 100 K, and relaxed it. r²SCAN in VASP at 420 eV (PAW, Γ point, dipole correction) then relaxed it for up to 12 steps, towards 0.12 eV/Å. Atoms tagged 0 stayed where the potentials put them, and those tagged 2 moved as one body. A threshold shift is the vacuum step of a blank, which is the same stack with a layer of HfO₂, less this stack's. The learned potential is poor for open 4f shells, so it melted Lu in place of Yb, and only the DFT relaxation tells the two apart. There Yb is trivalent, with its 4f electrons held in the core, so their levels are left out of the gap. In trials with Tc alone, no chain of bonds joined the silica to the hafnia in 8 of 11 cells. The shift of such a cell is that of two separate faces with the oxide between them, and not of a bonded gate stack. Our DFT code has no PAW file of Eu, Gd or Yb with 4f in the core, so VASP calculated these cells. The undoped ones are our DFT code's.", "check_against_measurements": "This method missed its check: for six elements, differences between mean shifts were 0.32 V off, where 0.25 was allowed and predicting no change gives 0.44. That supports a large change's direction, and not its size. The other quantities are unchecked. No measured shift was compared for Tc. No measured shift was compared for Yb.", "limits": "There is no silicon channel, gate metal or fixed charge, and the layer was put at the interface by hand. The potentials have no explicit long-range electrostatics. PET-MAD's energies favour large dipoles more than r²SCAN's do, so it probably exaggerates differences between layers. The slab's free faces can set its gap. The melt's height is fixed by an assumed volume for each oxide, which the added thickness mostly repeats.", "note": "This is one small glass. Its step scatters from glass to glass by 0.6 to 1.2 V, depending on the layer, so only the mean of many is a prediction. A state's shares are of its weight inside VASP's PAW spheres, and another division would give other shares.", "zero_of_the_shifts": "The blank only adds HfO₂ to HfO₂, which should shift nothing, yet its vacuum step lies 0.26 ± 0.05 V from that of the stack with no layer, for an unknown cause. So the zero of these shifts is unsure by about that much, and those from the blank were mostly more negative than the measured ones.", "r2SCAN": {"vacuum_step_hafnia_less_silica_eV": -0.214, "slab_gap_eV": 0.729, "highest_filled_state_shares": {"Si": 0.0, "O": 0.96, "Hf": 0.04, "Yb": 0.0, "Tc": 0.0}, "lowest_empty_state_shares": {"Si": 0.0, "O": 0.33, "Hf": 0.05, "Yb": 0.05, "Tc": 0.57}, "threshold_shift_V": -0.637, "largest_force_left_eV_per_angstrom": 0.28, "dopants": {"Tc": {"effective_coordination_number": 4.1, "oxygen_bond_angstrom": 1.73, "share_of_its_oxygens_on_Si": 0.0, "share_of_its_oxygens_on_Hf": 0.35}, "Yb": {"effective_coordination_number": 5.9, "oxygen_bond_angstrom": 2.224, "share_of_its_oxygens_on_Si": 0.1, "share_of_its_oxygens_on_Hf": 0.71}}, "Si_O_Si_bridges": 47, "oxygens_on_one_Si": 2, "O_O_bonds": 0}, "structure_from_the_learned_potentials": {"cell_angstrom": [10.5, 10.5, 31.0], "elements": "Si O Si O O O O O O Si O O O O Si Si O Si O Si O O O O Si O Si Si O O Si O O Si Si Si O O O Si O Si O O O Si Si Si Si O O O O O O O O O O O Si Si O O Si O O Si O O O O O O O Hf Hf O O Hf O O O Hf O O Hf O Hf O O Hf O Hf O O Hf Hf O O Hf O O Hf O O O O Hf Hf Hf O O O O O Hf O Hf O O O O O O O O Hf Hf O O O Hf Hf Hf O O O O O O Hf Hf O Yb Tc O O Yb Yb O O O O O O O O Tc O O Tc Yb O Tc O O O O O O O", "tags": "0001010000110101000111100111100111110110010100100001100100011101111000111121211111212121212121111122121121212222111221222221121112212212122212221111111111111111111111111111", "positions_angstrom": [[9.522, 5.212, 6.558], [1.116, 10.161, 7.769], [8.882, 2.516, 6.551], [4.075, 3.381, 14.849], [2.77, 6.05, 5.726], [8.111, 2.947, 12.592], [8.828, 3.955, 5.774], [6.67, 3.954, 9.124], [2.35, 8.626, 5.844], [1.227, 9.735, 6.179], [9.202, 6.828, 10.231], [9.131, 5.433, 12.574], [7.623, 1.512, 6.284], [4.877, 7.965, 10.428], [9.323, 7.994, 6.498], [3.313, 4.421, 9.304], [2.025, 3.406, 5.463], [4.542, 7.228, 9.009], [2.175, 1.933, 7.514], [2.636, 0.381, 11.368], [8.304, 0.985, 10.902], [0.712, 1.849, 9.631], [2.262, 1.918, 11.712], [5.944, 7.46, 8.19], [6.15, 8.318, 6.81], [4.079, 0.171, 12.048], [8.88, 6.857, 11.822], [10.159, 7.956, 9.58], [2.732, 0.264, 9.727], [8.635, 5.38, 7.926], [1.447, 2.0, 6.057], [7.04, 9.321, 10.425], [6.055, 2.274, 11.023], [5.234, 10.312, 13.113], [9.187, 3.959, 11.904], [1.255, 2.837, 10.844], [1.71, 0.561, 5.336], [4.197, 3.098, 9.53], [5.713, 8.822, 12.734], [3.375, 7.465, 6.294], [9.518, 6.581, 5.716], [7.267, 1.729, 11.923], [7.717, 8.217, 6.39], [4.177, 5.748, 9.619], [3.365, 7.484, 7.919], [2.111, 4.739, 6.44], [1.035, 8.272, 11.969], [8.258, 4.146, 8.901], [6.875, 0.624, 7.45], [3.033, 4.495, 7.735], [9.944, 7.774, 8.004], [6.53, 0.807, 13.041], [0.158, 3.313, 11.927], [5.924, 9.937, 6.903], [8.842, 2.826, 8.149], [9.681, 9.454, 9.999], [4.935, 7.755, 5.839], [0.576, 4.932, 6.938], [10.242, 9.147, 5.81], [1.088, 7.809, 10.365], [8.276, 10.211, 9.902], [5.736, 2.702, 9.512], [5.98, 1.523, 8.443], [7.267, 7.114, 11.829], [6.22, 8.252, 11.315], [8.898, 4.176, 10.344], [7.25, 4.697, 15.883], [1.67, 0.915, 8.666], [10.326, 1.927, 6.18], [8.086, 10.448, 8.296], [1.98, 4.158, 10.2], [1.999, 7.549, 13.013], [3.491, 1.83, 17.372], [0.222, 1.976, 20.115], [1.482, 4.644, 25.66], [4.311, 0.253, 16.493], [8.487, 6.089, 24.129], [4.979, 1.012, 22.051], [8.117, 6.869, 19.74], [6.733, 0.763, 21.093], [0.824, 3.846, 18.72], [7.153, 1.774, 19.407], [6.73, 2.253, 23.654], [6.676, 5.675, 20.684], [1.475, 2.2, 25.597], [4.2, 9.161, 17.701], [3.231, 3.496, 25.236], [5.614, 3.783, 20.619], [6.732, 3.503, 25.24], [4.029, 8.881, 20.93], [4.985, 9.894, 25.656], [3.336, 0.279, 21.05], [10.229, 7.496, 23.638], [10.229, 0.291, 21.08], [3.277, 2.319, 20.246], [2.18, 4.547, 16.552], [3.833, 3.846, 21.555], [8.789, 8.572, 19.076], [6.735, 10.223, 23.843], [8.488, 9.901, 25.654], [1.902, 8.941, 17.949], [3.235, 4.967, 23.844], [1.527, 0.498, 21.987], [5.469, 8.883, 19.321], [10.232, 10.222, 23.832], [10.488, 8.146, 18.127], [3.23, 2.246, 23.648], [2.01, 7.308, 16.659], [4.985, 0.837, 24.134], [10.235, 8.75, 25.222], [1.483, 0.834, 24.121], [10.224, 2.25, 23.642], [6.049, 1.218, 17.02], [2.408, 9.897, 16.038], [8.563, 0.847, 21.957], [8.483, 2.208, 25.606], [4.985, 6.085, 24.133], [9.958, 8.768, 20.867], [3.236, 8.748, 25.226], [6.745, 7.501, 23.647], [3.238, 7.494, 23.644], [3.237, 10.219, 23.836], [4.979, 4.646, 25.664], [0.072, 5.697, 20.052], [4.894, 5.81, 22.008], [1.484, 7.453, 25.592], [1.506, 6.589, 22.016], [7.863, 0.779, 17.759], [10.042, 6.935, 21.557], [8.495, 7.457, 25.604], [6.734, 4.973, 23.85], [0.667, 1.222, 14.578], [8.483, 0.841, 24.128], [1.484, 6.08, 24.125], [3.294, 6.954, 21.084], [4.978, 2.203, 25.61], [3.071, 5.061, 20.312], [4.99, 7.454, 25.602], [8.484, 4.651, 25.661], [10.234, 4.967, 23.84], [2.354, 7.459, 19.318], [6.74, 8.751, 25.232], [10.23, 3.497, 25.232], [1.486, 9.894, 25.647], [1.754, 1.89, 18.563], [0.102, 3.828, 20.459], [8.716, 2.736, 17.232], [4.817, 4.343, 17.36], [5.146, 2.488, 18.784], [1.141, 6.0, 18.142], [4.63, 10.165, 14.602], [8.949, 3.77, 20.81], [7.193, 9.304, 17.975], [1.198, 3.828, 21.757], [5.39, 6.92, 19.781], [0.661, 0.397, 17.36], [7.199, 4.635, 18.652], [2.079, 10.394, 19.44], [0.211, 0.028, 15.654], [9.532, 5.478, 17.228], [8.979, 0.245, 15.99], [3.809, 4.6, 15.974], [2.737, 8.047, 14.869], [1.507, 9.858, 11.954], [8.187, 4.41, 17.243], [4.999, 0.41, 19.621], [9.219, 0.091, 19.2], [7.006, 9.4, 20.572], [9.938, 7.971, 12.413], [0.342, 8.977, 14.949], [4.057, 6.138, 15.215], [8.313, 6.039, 22.036]]}, "structure_after_r2SCAN": {"cell_angstrom": [10.5, 10.5, 31.0], "elements": "Si O Si O O O O O O Si O O O O Si Si O Si O Si O O O O Si O Si Si O O Si O O Si Si Si O O O Si O Si O O O Si Si Si Si O O O O O O O O O O O Si Si O O Si O O Si O O O O O O O Hf Hf O O Hf O O O Hf O O Hf O Hf O O Hf O Hf O O Hf Hf O O Hf O O Hf O O O O Hf Hf Hf O O O O O Hf O Hf O O O O O O O O Hf Hf O O O Hf Hf Hf O O O O O O Hf Hf O Yb Tc O O Yb Yb O O O O O O O O Tc O O Tc Yb O Tc O O O O O O O", "tags": "0001010000110101000111100111100111110110010100100001100100011101111000111121211111212121212121111122121121212222111221222221121112212212122212221111111111111111111111111111", "positions_angstrom": [[9.522, 5.212, 6.558], [1.116, 10.161, 7.769], [8.882, 2.516, 6.551], [3.964, 4.113, 14.607], [2.77, 6.05, 5.726], [8.144, 2.966, 12.592], [8.828, 3.955, 5.774], [6.67, 3.954, 9.124], [2.35, 8.626, 5.844], [1.227, 9.735, 6.179], [9.218, 6.842, 10.242], [9.133, 5.464, 12.572], [7.623, 1.512, 6.284], [4.88, 7.981, 10.424], [9.323, 7.994, 6.498], [3.321, 4.427, 9.3], [2.025, 3.406, 5.463], [4.542, 7.228, 9.009], [2.175, 1.933, 7.514], [2.673, 0.418, 11.337], [8.333, 1.02, 10.878], [0.725, 1.853, 9.641], [2.293, 1.95, 11.7], [5.944, 7.46, 8.19], [6.15, 8.318, 6.81], [4.124, 0.204, 11.994], [8.882, 6.895, 11.83], [10.174, 7.967, 9.58], [2.758, 0.281, 9.704], [8.635, 5.38, 7.926], [1.447, 2.0, 6.057], [7.039, 9.365, 10.453], [6.079, 2.288, 11.019], [5.258, 10.37, 13.093], [9.204, 3.992, 11.9], [1.272, 2.86, 10.838], [1.71, 0.561, 5.336], [4.198, 3.101, 9.528], [5.697, 8.862, 12.744], [3.375, 7.465, 6.294], [9.518, 6.581, 5.716], [7.304, 1.758, 11.908], [7.717, 8.217, 6.39], [4.188, 5.751, 9.618], [3.365, 7.484, 7.919], [2.111, 4.739, 6.44], [1.032, 8.327, 11.981], [8.258, 4.146, 8.901], [6.875, 0.624, 7.45], [3.033, 4.495, 7.735], [9.944, 7.774, 8.004], [6.578, 0.824, 13.02], [0.175, 3.352, 11.907], [5.924, 9.937, 6.903], [8.842, 2.826, 8.149], [9.69, 9.464, 9.997], [4.935, 7.755, 5.839], [0.576, 4.932, 6.938], [10.242, 9.147, 5.81], [1.101, 7.836, 10.382], [8.287, 10.225, 9.902], [5.736, 2.704, 9.51], [5.98, 1.523, 8.443], [7.272, 7.156, 11.831], [6.212, 8.283, 11.324], [8.896, 4.191, 10.343], [7.196, 5.557, 15.732], [1.67, 0.915, 8.666], [10.326, 1.927, 6.18], [8.086, 10.448, 8.296], [1.984, 4.18, 10.189], [1.976, 7.684, 13.089], [3.389, 2.471, 17.164], [0.108, 2.714, 19.915], [1.355, 5.408, 25.398], [4.212, 0.895, 16.297], [8.36, 6.853, 23.868], [4.858, 1.774, 21.814], [7.871, 7.658, 19.458], [6.61, 1.513, 20.883], [0.745, 4.546, 18.535], [7.04, 2.493, 19.163], [6.603, 3.018, 23.392], [6.513, 6.45, 20.466], [1.348, 2.965, 25.335], [4.063, 9.906, 17.559], [3.104, 4.261, 24.974], [5.459, 4.568, 20.322], [6.605, 4.268, 24.978], [3.918, 9.642, 20.734], [4.858, 10.659, 25.394], [3.221, 1.036, 20.85], [10.102, 8.26, 23.377], [10.106, 0.994, 20.865], [3.166, 3.069, 19.996], [2.169, 5.259, 16.406], [3.677, 4.623, 21.269], [8.685, 9.305, 18.86], [6.608, 10.987, 23.581], [8.361, 10.665, 25.392], [1.776, 9.673, 17.796], [3.108, 5.732, 23.582], [1.393, 1.255, 21.739], [5.388, 9.626, 19.141], [10.105, 10.987, 23.571], [10.384, 8.842, 17.936], [3.103, 3.01, 23.386], [1.984, 8.018, 16.56], [4.858, 1.602, 23.872], [10.108, 9.514, 24.96], [1.356, 1.599, 23.86], [10.097, 3.014, 23.381], [5.928, 1.867, 16.774], [2.275, 10.6, 15.827], [8.451, 1.59, 21.705], [8.356, 2.972, 25.344], [4.858, 6.85, 23.871], [9.822, 9.495, 20.65], [3.11, 9.513, 24.964], [6.618, 8.266, 23.386], [3.112, 8.259, 23.382], [3.11, 10.983, 23.574], [4.852, 5.411, 25.402], [-0.106, 6.355, 19.868], [4.755, 6.545, 21.769], [1.358, 8.217, 25.33], [1.383, 7.313, 21.78], [7.742, 1.491, 17.547], [9.942, 7.685, 21.362], [8.368, 8.222, 25.343], [6.607, 5.738, 23.589], [0.626, 1.997, 14.457], [8.356, 1.606, 23.866], [1.357, 6.845, 23.864], [3.188, 7.741, 20.888], [4.851, 2.968, 25.348], [2.922, 5.863, 20.04], [4.863, 8.218, 25.341], [8.357, 5.416, 25.399], [10.107, 5.732, 23.578], [2.168, 8.251, 19.198], [6.613, 9.515, 24.97], [10.104, 4.262, 24.97], [1.359, 10.659, 25.385], [1.666, 2.598, 18.343], [0.028, 4.523, 20.291], [8.579, 3.473, 16.994], [4.829, 4.93, 17.133], [5.029, 3.153, 18.574], [1.133, 6.696, 18.028], [4.581, 10.342, 14.555], [8.948, 4.457, 20.853], [7.082, 10.046, 17.779], [1.166, 4.552, 21.559], [5.194, 7.671, 19.582], [0.573, 1.077, 17.189], [7.22, 5.379, 18.495], [1.973, 11.137, 19.251], [0.163, 0.751, 15.458], [9.522, 6.167, 17.062], [8.934, 0.957, 15.807], [3.781, 5.272, 15.8], [2.721, 8.664, 14.756], [1.54, 9.912, 11.935], [8.138, 5.164, 17.054], [4.895, 1.132, 19.433], [9.115, 0.828, 18.971], [6.898, 10.155, 20.382], [9.934, 8.017, 12.408], [0.246, 9.751, 14.653], [4.082, 6.842, 15.158], [8.202, 6.783, 21.759]]}, "run_times": ["melt and quench of 2 cells with the learned potential PET-MAD, 64 runs (172 atoms): 3,918 to 6,129 s each on 4 vCPUs (AMD EPYC).", "r²SCAN relaxation in VASP, 125 runs (172 atoms): 1,512 to 23,569 s each on 16 vCPUs (AMD EPYC, Intel Xeon).", "HSE06 single point in VASP, 4 runs (172 atoms): 1,584 to 2,868 s each on 16 vCPUs (AMD EPYC).", "r²SCAN relaxation in VASP, with no result as it passed its time limit, 2 runs: 24,004 s each on 16 vCPUs (AMD EPYC)."]}